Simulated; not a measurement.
{"formula": "Ag2AuAl", "space_group": "C2/m", "property": "Mössbauer parameters", "of": {"nucleus": "197Au"}, "method": {"name": "r²SCAN", "program": "dft", "known_error": "Those of linear gold(I) were 11 to 38% too small, and those of square-planar gold(III) up to 1.9 mm/s off, most of all where the measured one is near zero."}, "notes": ["Spin–orbit coupling is left out, which can move the gradients at and beside Au. In our tests it moved some heavy elements' by next to nothing, and Bi's in Bi₂Se₃ by over half."], "caution": "The crystal's structure or ground state is in some doubt; see the notes after the results.", "values": {"sites": {"Au": {"isomer_shift_mm_per_s": null, "quadrupole_splitting_mm_per_s": -0.9, "Vzz_1e21_V_per_m2": -8.46, "asymmetry": 0.06, "Vzz_axis": "towards a neighbouring Ag"}}}, "structure": {"cell": {"a": 9.844, "b": 3.105, "c": 4.588, "beta": 108.6}, "sites": [["Ag", "4i", 0.2362, 0, 0.7385], ["Au", "2a", 0, 0, 0], ["Al", "2d", 0, 0.5, 0.5]], "relaxed_in": "r²SCAN", "starting_structure": "a calculated one from the Alexandria database"}, "ground_state": {"method": "r²SCAN", "program": "dft", "energy_above_hull_meV_per_atom": 74, "magnetic_order": "none"}, "notes_on_the_results": {"notes": ["The parameters are for atoms at rest. Velocities are for the γ ray of 77.3 keV. The splitting has the sign of eQVzz, for the ground level's tabulated quadrupole moment Q of +547 mb (Stone, IAEA, INDC(NDS)-0833, 2021).", "At Au the isomer shift comes out as +1.88 mm/s.", "By Löwdin's projections in the DFT code, Au's d orbitals hold 9.69 electrons, and dxy + dx²−y² − (dxz + dyz)/2 − dz² is −0.01, with z along the axis of Vzz. These counts move charge from anions to cations, so they compare only between sites with like neighbours, and to about 0.03 electron. A positive imbalance makes Vzz more positive, but uneven p orbitals, which aren't counted, often outweigh it.", "The isomer shift is against a source in Pt, from the density at the nucleus by a straight line that is fitted to the measured shifts of 12 sites. It misses those by nearly a fifth of their range, so the shift isn't given as a value.", "The remaining notes are on the crystal's structure and ground state.", "Started from a learned potential's guess instead, DFT relaxes the crystal into another form, with space group Immm and 16.59 Å³ per atom, which is 6 meV per atom lower, and which the energy above the hull doesn't count."]}, "run_times": {"this_property": ["r²SCAN single point with electric field gradients (4 atoms, 16,000 k-points): 55 s on 16 vCPUs (Intel Xeon).", "r²SCAN single point with electric field gradients on a coarser k-mesh as a check (4 atoms, 6,561 k-points): 2.8 min on 4 vCPUs (Intel Xeon).", "r²SCAN single point (4 atoms, 3,456 k-points): 23 s on 16 vCPUs (Intel Xeon).", "Together these used 32 vCPU-minutes."]}}